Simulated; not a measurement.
{"compound": "C18H40Cl2N2Si4", "formula": "C18H40Cl2N2Si4", "g_per_mol": 467.8, "crystal": "The start is a measured structure (Auner et al., 1993, doi:10.1107/S0108270192006899; COD 2001993). As it's used here, it's in P2_1/c and is made of molecules, with 2 C18H40Cl2N2Si4 in a primitive cell.", "method": "Plane-wave PAW DFT in VASP 6.6.1, at 520 eV, without spin–orbit coupling. rev-vdW-DF2 relaxed the crystal, with its cell and in its starting symmetry unless a mode at Γ proved clearly unstable, and the free molecule. r²SCAN-D4, r²SCAN+rVV10 and, in all but the dearest crystals, PBE0-D4 are single points on those structures. The compound is taken to stay this crystal and to evaporate whole: melting, other crystal forms, the loss of a ligand and decomposition weren't calculated, so a value doesn't show that it can be sublimed. Each molecule is in a cube that keeps it over 9 Å from its images, with a dipole correction. The crystal's k-mesh is 2×2×2 for its energies, in a primitive cell of 9.6×10.5×13.5 Å, and repeats over at least 10.5 Å for its relaxation. PBE0's exact exchange is cut off at 7 Å in both phases. No larger or smaller molecule was tried in the vapour. Its vibrations weren't calculated, so it has no vapour pressure, and the crystal's stability is untested.", "known_errors": ["In a check against measurements, rev-vdW-DF2 met our marks for enthalpies and temperatures, but missed our mark for changes between like compounds. They're mostly halides, carbonyls, cyclopentadienyls and β-diketonates, with no amide or alkoxide. Some vibrations, single points and gases' shapes were redone after its first scores.", "On 69 measured crystals the enthalpy's mean error was 13% in rev-vdW-DF2, 13% in r²SCAN-D4, 19% in r²SCAN+rVV10 and 11% in PBE0-D4, with biases of +8%, +3%, +17% and +3%. Part of that is the measurements', as two of one compound differ by 13% on average, in the 39 that have several. In rev-vdW-DF2 the change between 92 like pairs was off by 14 kJ/mol (81% of its mean size), with the right sign in 40 of the 53 changes of 10 kJ/mol or more.", "On 29, the kelvins at which a measured pressure is reached were off by 8%, 12%, 8% and 12%, in that order of methods, and the pressures by a mean 1.0, 1.6, 1.0 and 1.7 powers of ten. For the 16 metal-organics, hypothetical packings included, log10 of the calculated pressure over the measured one averaged +1.2, +1.9, +0.1 and +2.4, and 9 M(acac)3's entropies of sublimation were 12 to 20% too high, which r²SCAN+rVV10's high enthalpies offset.", "Hypothetical packings were off by 24% in 25 enthalpies and 15% in 6 temperatures, in rev-vdW-DF2. The worst temperature, ZrBr4's, was off by -44%.", "A second DFT program, our DFT code, repeated 44 early crystals' static energies on the same structures. It differed by a mean 1.5% in r²SCAN+rVV10, but was always lower in rev-vdW-DF2: by 4 to 7% for compounds with carbon, and by up to 18% for halides.", "In small crystals, 680 eV (six tested) or finer grids (five) moved the static energies by 0.6% at most. Another 3 Å on the least vacuum and the mesh's least repeat (eleven) moved them by up to 0.3%, or 2% in SbI3. A larger cell for the vibrations moved six crystals' entropies by up to 1.6%, and their lowest optical modes by up to 7%, but in 39 whose first cell had forces of over 0.04 eV/Å it moved the entropy by up to 6%, and in 17 of those a low mode by 10 to 58%. ", "For a random 30 early molecules of over 35 atoms, a longer search of the gas's shapes, from another seed, gained at most 0.6 kJ/mol (0.3% of the static energy). "], "spin": {"net_unpaired_electrons": "0", "about": "No other spin of the crystal's own molecule was calculated."}, "sublimation": [{"change": "C18H40Cl2N2Si4, crystal → C18H40Cl2N2Si4, gas", "static_energy_kJ_per_mol": {"rev-vdW-DF2": 137.6, "r²SCAN-D4": 119.2, "r²SCAN+rVV10": 137.6, "PBE0-D4": 115.7, "range": "21.9 kJ/mol, 17% of their mean size"}, "enthalpy_at_298_K_kJ_per_mol_guessed_as_2RT_less": {"rev-vdW-DF2": 132.7, "r²SCAN-D4": 114.2, "r²SCAN+rVV10": 132.6, "PBE0-D4": 110.7, "range": "22.0 kJ/mol, 18% of their mean size"}}], "parts_of_the_first_static_energy_kJ_per_mol": {"parting_the_rigid_molecules_in_rev-vdW-DF2": 145.9, "their_relaxing_in_the_gas_in_rev-vdW-DF2": -8.3, "the_D4_term_of_r²SCAN-D4": 86.7, "the_D4_term_of_PBE0-D4": 133.7}, "in_rev-vdW-DF2": {"mean_bonds_Å": {"measured": {"Si–Cl": 2.074, "Si–C": 1.856, "Si–N": 1.72}, "relaxed_crystal": {"Si–Cl": 2.101, "Si–C": 1.88, "Si–N": 1.738}, "gas": {"Si–Cl": 2.099, "Si–C": 1.882, "Si–N": 1.741}}, "crystal": {"density_g_per_cm3": 1.185, "short_contacts_between_molecules_Å": {"Cl···H": 2.68, "H···H": 2.27, "C···H": 2.87}, "space_group": "P2_1/c", "hall_symbol": "-P 2ybc", "cell_Å_and_degrees": [10.489, 9.579, 13.491, 90.0, 104.746, 90.0], "fractional_sites": "Cl 0.7070 0.5260 0.8881; Si 0.8492 0.7982 0.0790; Si 0.6045 0.5636 0.0004; N 0.4372 0.5902 0.9471; C 0.6434 0.7246 0.1683; C 0.6979 0.6985 0.0896; C 0.3417 0.6426 0.7634; C 0.2266 0.7139 0.8973; C 0.4371 0.8324 0.8890; C 0.3615 0.6936 0.8745; C 0.9876 0.6772 0.0721; C 0.8070 0.9117 0.9609; C 0.9066 0.9101 0.1967; H 0.5544 0.6704 0.1772; H 0.6839 0.8017 0.2281; H 0.2910 0.7228 0.7087; H 0.2818 0.5467 0.7502; H 0.4373 0.6194 0.7472; H 0.1726 0.6140 0.8908; H 0.1657 0.7875 0.8424; H 0.2382 0.7544 0.9755; H 0.4520 0.8712 0.9681; H 0.3832 0.9119 0.8354; H 0.5348 0.8196 0.8734; H 0.0088 0.6021 0.1362; H 0.0783 0.7381 0.0770; H 0.9660 0.6176 0.0000; H 0.8927 0.9755 0.9562; H 0.7249 0.9834 0.9612; H 0.7788 0.8479 0.8906; H 0.9337 0.8460 0.2669; H 0.8313 0.9856 0.2058; H 0.9951 0.9695 0.1919"}, "gas": {"C18H40Cl2N2Si4": {"search": "The learned potential OrbMol-v2 relaxed 48 shaken starts, with any groups turned, and no other isomer tried. DFT relaxed the shape that it has in the crystal's start, and the potential's lowest. The second ended lower, by 3.2 kJ/mol.", "dipole_D": 0.26, "structure_Å": "Cl 2.910 1.586 0.894; Cl -2.081 -1.180 -0.612; Si 0.957 -2.861 2.250; Si -2.775 1.713 -2.718; Si 1.444 0.080 0.852; Si -0.613 0.316 -0.564; N -0.158 0.724 1.067; N 0.987 -0.340 -0.773; C 3.169 -1.175 2.651; C -0.319 2.722 -1.773; C 1.999 -1.290 1.990; C -1.178 1.683 -1.706; C -0.583 3.052 1.794; C -2.277 1.248 2.193; C -0.108 1.250 3.463; C 2.966 -1.607 -1.478; C 2.252 0.417 -2.761; C 0.854 -1.663 -2.838; C -0.776 1.558 2.117; C 1.754 -0.794 -1.950; C -0.740 -2.451 2.951; C 0.701 -3.791 0.635; C 1.854 -3.990 3.462; C -4.265 1.640 -1.571; C -2.797 0.274 -3.931; C -2.846 3.323 -3.693; H 3.535 -1.953 3.330; H 3.818 -0.298 2.549; H -0.507 3.602 -2.399; H 0.622 2.753 -1.205; H -1.006 3.676 2.597; H -1.086 3.315 0.852; H 0.487 3.290 1.694; H -2.770 1.463 1.231; H -2.758 1.871 2.963; H -2.452 0.190 2.439; H -0.223 0.190 3.728; H -0.560 1.861 4.260; H 0.969 1.487 3.429; H 3.549 -1.959 -2.343; H 3.633 -0.990 -0.853; H 2.651 -2.481 -0.891; H 2.868 1.077 -2.132; H 2.860 0.082 -3.617; H 1.404 1.001 -3.150; H -0.023 -1.091 -3.184; H 1.407 -2.000 -3.729; H 0.493 -2.548 -2.294; H -1.291 -1.770 2.287; H -0.676 -1.992 3.950; H -1.328 -3.379 3.046; H 0.058 -4.667 0.819; H 1.650 -4.155 0.211; H 0.202 -3.158 -0.114; H 1.995 -3.518 4.447; H 2.841 -4.304 3.088; H 1.254 -4.902 3.616; H -4.266 2.491 -0.871; H -5.198 1.689 -2.156; H -4.284 0.711 -0.981; H -3.712 0.308 -4.544; H -1.935 0.324 -4.616; H -2.769 -0.697 -3.416; H -2.848 4.207 -3.036; H -2.003 3.421 -4.395; H -3.774 3.352 -4.287"}}}, "run_times": ["r²SCAN single point on a molecule, to choose its spin, in VASP (66 atoms): 100 s on 16 vCPUs (AMD EPYC).", "rev-vdW-DF2 relaxation of a crystal and its cell in VASP (132 atoms): 713 s on 16 vCPUs (AMD EPYC).", "single points on a crystal, up to r²SCAN+rVV10, in VASP (132 atoms): 516 s on 16 vCPUs (AMD EPYC).", "single points on a crystal, up to PBE0, in VASP (132 atoms): 2,464 s on 16 vCPUs (AMD EPYC).", "rev-vdW-DF2 single point on a molecule in its crystal's shape, in VASP (66 atoms): 197 s on 16 vCPUs (AMD EPYC).", "a search of a molecule's shapes, with the learned potential OrbMol-v2 (66 atoms): 234 s on 8 vCPUs (Intel Xeon).", "rev-vdW-DF2 relaxation of a molecule in VASP, 2 runs (66 atoms): 619 to 1,177 s each on 16 vCPUs (AMD EPYC).", "single points on a molecule, up to r²SCAN+rVV10, in VASP (66 atoms): 559 s on 16 vCPUs (AMD EPYC).", "single points on a molecule, up to PBE0, in VASP (66 atoms): 398 s on 16 vCPUs (Intel Xeon)."]}